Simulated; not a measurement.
{"pair": "Mg–Cl", "atomic_numbers": [12, 17], "series": ["Short-range repulsion between Mg and another atom", "Short-range repulsion between Cl and another atom"], "about": "The energy of two neutral atoms as they're pushed together, over that of the separate atoms in the same method. It sets how an ion scatters and slows in plasma etching, sputtering and implantation. Each value is that of the lowest electronic state found with the nuclei at rest. A real collision can be too fast to stay in that state, and can eject electrons, and in a solid the neighbours change the last few eV.", "method": "All-electron calculations in PySCF, spin-unrestricted, with scalar relativity (spin-free X2C), Gaussian nuclei, density fitting and no spin–orbit coupling. The basis is Dyall's uncontracted all-electron triple-zeta one, to which we added even-tempered diffuse functions, and d and f functions in its gaps. It has no counterpoise correction. Of the functionals, r²SCAN is the main one, and only ωB97M-V has a term for dispersion.", "search": "At each distance r²SCAN searched the spins and the numbers of filled σ, π, δ and φ orbitals, in the like double-zeta basis, with real orbitals and the symmetry C2v. It moved one electron at a time, tried the neighbouring distances' configurations and orbitals, and tried opposite spins on the two atoms. The other methods ranked up to twelve of its configurations within 2 eV of its lowest, in that basis. Its own lowest few and each of theirs were then run in the triple-zeta basis, where each method gives its lowest. They all start from r²SCAN's orbitals, so they can miss a state that it puts higher or lacks, as where Hartree–Fock would part the two spins further, or slide into another of the same symmetry. No solution's stability was tested, so one may be a saddle point, and too high. For each free atom, up to eight within 2 eV were run in every method. A d-block atom was also run from every high-spin filling of its s and d orbitals, and of their hybrids. Under about 100 eV, Hartree–Fock then made a like search of its own for the pair, and gives the lower of its two results. MP2 and CCSD(T) weren't run on that search's states.", "correlated_methods": "CCSD(T) is unrestricted MP2 in the triple-zeta basis, plus the difference between CCSD(T) and MP2 in the double-zeta one, without its highest empty orbitals. For the pair it's the lowest over the configurations that are lowest in r²SCAN, ωB97M-V or MP2. A run with an amplitude over 0.6 has broken down, and isn't counted, for the pair or for an atom. CCSD(T) also needs the same Hartree–Fock determinant in both bases. So under 100 eV it isn't given where a jump in the difference between their MP2 correlation energies suggests otherwise, as at about 0.2% of points. MP2 and CCSD(T) correlate all 29 electrons.", "formulas": "ZBL, Kr–C and Molière aren't calculations of this pair. They're the general screened Coulomb formulas that simulators of sputtering and implantation use, with the last two on Firsov's screening length, as in SDTrimSP's manual (Mutzke et al., report IPP 2019-02).", "numerical_checks": "A sample of 89 pairs was searched again, about twice as widely. Atoms with open d shells are the hardest to search, and there is one such atom in 39 of those pairs, and two in 14. Of the sample's 1845 distances, the second search was over 0.05 eV lower at 5 (at worst by 0.08 eV, for Mg–La at 2.2 Å, or 4% of its energy of 2.11 eV), and the first at 4 (at worst by 0.12 eV, for Br–Zr at 2 Å, or 7.1% of its energy of -1.67 eV). At 24 test geometries of 12 pairs, a much finer grid, exact integrals on the same density, and dropping fewer nearly dependent functions each moved r²SCAN's repulsion by at most 0.004 eV, and at most 0.7%.", "lab_check": "This sort of pair hasn't been checked against measurements, which we have only for pairs of noble gases. Pairs of noble gases missed our check against 26 curves of 14 pairs, which were fitted to the scattering of fast beams between 1954 and 1974, and mostly come from one review (Leonas, Sov. Phys. Usp. 15, 266 (1973)). At the middles of those curves, from 0.4 to 78 eV, r²SCAN's closest approach is off by a mean 5.4% (the mark was 5%, the signed mean is +3.7% and the worst 13%), CCSD(T)'s by 5.4% and the ZBL formula's by 9.7%. In its changes between pairs, of a mean 0.61 Å, r²SCAN is off by 21% (the mark was a third), with the right sign in 219 of the 222 over 0.1 Å.", "free_atoms_in_r²SCAN": {"Mg": {"spin": 0, "highest_filled_level_eV": -4.82}, "Cl": {"spin": 1, "highest_filled_level_eV": -8.44}}, "energies_eV": [{"distance_Å": 0.125, "r²SCAN": 10366.9, "LDA": 10352.4, "PBE0": 10366.2, "ωB97M-V": 10370.1, "Hartree–Fock": 10380.9, "MP2": 10369.7, "CCSD(T)": 10371.5, "ZBL": 9893.7, "Kr–C": 10240.0, "Molière": 9797.6}, {"distance_Å": 0.15, "r²SCAN": 7612.4, "LDA": 7598.6, "PBE0": 7611.7, "ωB97M-V": 7615.5, "Hartree–Fock": 7625.6, "MP2": 7615.6, "CCSD(T)": 7617.1, "ZBL": 7205.7, "Kr–C": 7487.9, "Molière": 7174.9}, {"distance_Å": 0.2, "r²SCAN": 4440.4, "LDA": 4429.0, "PBE0": 4439.6, "ωB97M-V": 4442.8, "Hartree–Fock": 4450.1, "MP2": 4442.4, "CCSD(T)": 4443.4, "ZBL": 4198.0, "Kr–C": 4418.5, "Molière": 4252.9}, {"distance_Å": 0.25, "r²SCAN": 2790.0, "LDA": 2780.1, "PBE0": 2788.9, "ωB97M-V": 2791.5, "Hartree–Fock": 2797.0, "MP2": 2790.7, "CCSD(T)": 2791.4, "ZBL": 2653.0, "Kr–C": 2840.2, "Molière": 2761.8}, {"distance_Å": 0.3, "r²SCAN": 1871.4, "LDA": 1863.0, "PBE0": 1870.6, "ωB97M-V": 1873.1, "Hartree–Fock": 1876.9, "MP2": 1872.1, "CCSD(T)": 1872.9, "ZBL": 1770.2, "Kr–C": 1929.9, "Molière": 1909.4}, {"distance_Å": 0.35, "r²SCAN": 1331.2, "LDA": 1322.8, "PBE0": 1330.1, "ωB97M-V": 1332.1, "Hartree–Fock": 1336.0, "MP2": 1331.6, "CCSD(T)": 1332.0, "ZBL": 1229.2, "Kr–C": 1363.4, "Molière": 1381.3}, {"distance_Å": 0.4, "r²SCAN": 996.1, "LDA": 988.5, "PBE0": 995.2, "ωB97M-V": 996.9, "Hartree–Fock": 1001.9, "MP2": 996.9, "CCSD(T)": 997.4, "ZBL": 880.5, "Kr–C": 991.7, "Molière": 1033.4}, {"distance_Å": 0.45, "r²SCAN": 754.4, "LDA": 748.4, "PBE0": 754.0, "ωB97M-V": 755.2, "Hartree–Fock": 760.8, "MP2": 755.1, "CCSD(T)": 755.6, "ZBL": 646.7, "Kr–C": 737.9, "Molière": 792.9}, {"distance_Å": 0.5, "r²SCAN": 558.4, "LDA": 553.5, "PBE0": 557.8, "ωB97M-V": 558.8, "Hartree–Fock": 562.1, "MP2": 558.1, "CCSD(T)": 558.5, "ZBL": 485.0, "Kr–C": 559.3, "Molière": 620.3}, {"distance_Å": 0.6, "r²SCAN": 314.7, "LDA": 311.4, "PBE0": 314.5, "ωB97M-V": 315.3, "Hartree–Fock": 317.4, "MP2": 314.3, "CCSD(T)": 314.7, "ZBL": 286.7, "Kr–C": 336.1, "Molière": 395.8}, {"distance_Å": 0.7, "r²SCAN": 189.1, "LDA": 186.5, "PBE0": 189.1, "ωB97M-V": 189.7, "Hartree–Fock": 191.4, "MP2": 188.9, "CCSD(T)": 189.2, "ZBL": 178.3, "Kr–C": 211.7, "Molière": 262.5}, {"distance_Å": 0.8, "r²SCAN": 120.7, "LDA": 118.5, "PBE0": 120.7, "ωB97M-V": 121.3, "Hartree–Fock": 122.8, "MP2": 120.6, "CCSD(T)": 120.9, "ZBL": 115.3, "Kr–C": 138.3, "Molière": 178.5}, {"distance_Å": 0.9, "r²SCAN": 80.99, "LDA": 79.14, "PBE0": 81.01, "ωB97M-V": 81.47, "Hartree–Fock": 82.92, "MP2": 81.02, "CCSD(T)": 81.28, "ZBL": 76.72, "Kr–C": 93.02, "Molière": 123.7}, {"distance_Å": 1.0, "r²SCAN": 56.22, "LDA": 54.64, "PBE0": 56.24, "ωB97M-V": 56.63, "Hartree–Fock": 58.02, "MP2": 56.31, "CCSD(T)": 56.56, "ZBL": 52.28, "Kr–C": 64.06, "Molière": 86.83}, {"distance_Å": 1.1, "r²SCAN": 39.27, "LDA": 37.9, "PBE0": 39.28, "ωB97M-V": 39.62, "Hartree–Fock": 40.93, "MP2": 39.36, "CCSD(T)": 39.62, "ZBL": 36.32, "Kr–C": 44.96, "Molière": 61.62}, {"distance_Å": 1.2, "r²SCAN": 26.67, "LDA": 25.49, "PBE0": 26.68, "ωB97M-V": 26.99, "Hartree–Fock": 28.15, "MP2": 26.69, "CCSD(T)": 26.99, "ZBL": 25.66, "Kr–C": 32.04, "Molière": 44.1}, {"distance_Å": 1.3, "r²SCAN": 17.12, "LDA": 16.15, "PBE0": 17.15, "ωB97M-V": 17.45, "Hartree–Fock": 18.4, "MP2": 17.07, "CCSD(T)": 17.4, "ZBL": 18.39, "Kr–C": 23.12, "Molière": 31.79}, {"distance_Å": 1.4, "r²SCAN": 10.11, "LDA": 9.332, "PBE0": 10.19, "ωB97M-V": 10.48, "Hartree–Fock": 11.24, "MP2": 10.04, "CCSD(T)": 10.39, "ZBL": 13.35, "Kr–C": 16.85, "Molière": 23.05}, {"distance_Å": 1.5, "r²SCAN": 5.161, "LDA": 4.557, "PBE0": 5.284, "ωB97M-V": 5.561, "Hartree–Fock": 6.168, "MP2": 5.113, "CCSD(T)": 5.466, "ZBL": 9.814, "Kr–C": 12.39, "Molière": 16.8}, {"distance_Å": 1.6, "r²SCAN": 1.784, "LDA": 1.318, "PBE0": 1.943, "ωB97M-V": 2.208, "Hartree–Fock": 2.7, "MP2": 1.761, "CCSD(T)": 2.116, "ZBL": 7.293, "Kr–C": 9.167, "Molière": 12.3}, {"distance_Å": 1.8, "r²SCAN": -1.899, "LDA": -2.175, "PBE0": -1.691, "ωB97M-V": -1.446, "Hartree–Fock": -1.097, "MP2": -1.868, "CCSD(T)": -1.516, "ZBL": 4.152, "Kr–C": 5.104, "Molière": 6.668}, {"distance_Å": 2.0, "r²SCAN": -3.291, "LDA": -3.463, "PBE0": -3.06, "ωB97M-V": -2.834, "Hartree–Fock": -2.545, "MP2": -3.22, "CCSD(T)": -2.874, "ZBL": 2.45, "Kr–C": 2.889, "Molière": 3.66}], "closest_approach": {"about": "The turning point of a head-on collision with that energy in the centre-of-mass frame, by interpolating each method's energies.", "values": [{"energy_eV": 1, "distance_Å": {"r²SCAN": 1.631, "LDA": 1.613, "PBE0": 1.638, "ωB97M-V": 1.649, "Hartree–Fock": 1.669, "MP2": 1.63, "CCSD(T)": 1.645, "ZBL": 2.369, "Kr–C": 2.384, "Molière": 2.444}, "formulas'_errors_in_%_of_r²SCAN's_distance": {"ZBL": 45.3, "Kr–C": 46.2, "Molière": 49.9}, "of_the_methods_but_Hartree–Fock": {"spread_in_%_of_r²SCAN's_distance": 2.2, "against_ZBL": "all stop the atoms closer together"}}, {"energy_eV": 3, "distance_Å": {"r²SCAN": 1.559, "LDA": 1.543, "PBE0": 1.564, "ωB97M-V": 1.572, "Hartree–Fock": 1.589, "MP2": 1.558, "CCSD(T)": 1.569, "ZBL": 1.922, "Kr–C": 1.987, "Molière": 2.067}, "formulas'_errors_in_%_of_r²SCAN's_distance": {"ZBL": 23.3, "Kr–C": 27.4, "Molière": 32.6}, "of_the_methods_but_Hartree–Fock": {"spread_in_%_of_r²SCAN's_distance": 1.9, "against_ZBL": "all stop the atoms closer together"}}, {"energy_eV": 10, "distance_Å": {"r²SCAN": 1.402, "LDA": 1.388, "PBE0": 1.403, "ωB97M-V": 1.408, "Hartree–Fock": 1.421, "MP2": 1.401, "CCSD(T)": 1.407, "ZBL": 1.494, "Kr–C": 1.571, "Molière": 1.667}, "formulas'_errors_in_%_of_r²SCAN's_distance": {"ZBL": 6.6, "Kr–C": 12.1, "Molière": 18.9}, "of_the_methods_but_Hartree–Fock": {"spread_in_%_of_r²SCAN's_distance": 1.4, "against_ZBL": "all stop the atoms closer together"}}, {"energy_eV": 30, "distance_Å": {"r²SCAN": 1.171, "LDA": 1.16, "PBE0": 1.171, "ωB97M-V": 1.173, "Hartree–Fock": 1.184, "MP2": 1.171, "CCSD(T)": 1.174, "ZBL": 1.154, "Kr–C": 1.22, "Molière": 1.318}, "formulas'_errors_in_%_of_r²SCAN's_distance": {"ZBL": -1.4, "Kr–C": 4.2, "Molière": 12.6}, "of_the_methods_but_Hartree–Fock": {"spread_in_%_of_r²SCAN's_distance": 1.1, "against_ZBL": "all stop the atoms farther apart"}}, {"energy_eV": 100, "distance_Å": {"r²SCAN": 0.846, "LDA": 0.841, "PBE0": 0.846, "ωB97M-V": 0.847, "Hartree–Fock": 0.851, "MP2": 0.846, "CCSD(T)": 0.847, "ZBL": 0.834, "Kr–C": 0.881, "Molière": 0.96}, "formulas'_errors_in_%_of_r²SCAN's_distance": {"ZBL": -1.4, "Kr–C": 4.2, "Molière": 13.5}, "of_the_methods_but_Hartree–Fock": {"spread_in_%_of_r²SCAN's_distance": 0.7, "against_ZBL": "all stop the atoms farther apart"}}, {"energy_eV": 300, "distance_Å": {"r²SCAN": 0.609, "LDA": 0.607, "PBE0": 0.609, "ωB97M-V": 0.609, "Hartree–Fock": 0.611, "MP2": 0.609, "CCSD(T)": 0.609, "ZBL": 0.591, "Kr–C": 0.624, "Molière": 0.667}, "formulas'_errors_in_%_of_r²SCAN's_distance": {"ZBL": -3.0, "Kr–C": 2.4, "Molière": 9.5}, "of_the_methods_but_Hartree–Fock": {"spread_in_%_of_r²SCAN's_distance": 0.4, "against_ZBL": "all stop the atoms farther apart"}}, {"energy_eV": 1000, "distance_Å": {"r²SCAN": 0.3993, "LDA": 0.398, "PBE0": 0.3991, "ωB97M-V": 0.3995, "Hartree–Fock": 0.4003, "MP2": 0.3994, "CCSD(T)": 0.3995, "ZBL": 0.3804, "Kr–C": 0.3986, "Molière": 0.406}, "formulas'_errors_in_%_of_r²SCAN's_distance": {"ZBL": -4.7, "Kr–C": -0.2, "Molière": 1.7}, "of_the_methods_but_Hartree–Fock": {"spread_in_%_of_r²SCAN's_distance": 0.4, "against_ZBL": "all stop the atoms farther apart"}}, {"energy_eV": 3000, "distance_Å": {"r²SCAN": 0.2416, "LDA": 0.2413, "PBE0": 0.2416, "ωB97M-V": 0.2417, "Hartree–Fock": 0.2419, "MP2": 0.2417, "CCSD(T)": 0.2417, "ZBL": 0.2359, "Kr–C": 0.2434, "Molière": 0.2397}, "formulas'_errors_in_%_of_r²SCAN's_distance": {"ZBL": -2.4, "Kr–C": 0.7, "Molière": -0.8}, "of_the_methods_but_Hartree–Fock": {"spread_in_%_of_r²SCAN's_distance": 0.2, "against_ZBL": "all stop the atoms farther apart"}}]}, "momentum_transfer_cross_section": {"about": "The classical scattering integral of 1 − cos θ over the impact area, at that energy in the centre-of-mass frame, by our own quadrature. A calculated curve counts only where it's positive, so the pair's attraction is left out. The nuclear stopping is the energy that the moving atom loses to one at rest, integrated over the impact area, and so is that area times half its loss in a head-on collision. It's for the elements' mean masses, and leaves out electronic stopping.", "values": [{"energy_eV": 100, "area_Å²": {"r²SCAN": 2.86, "LDA": 2.82, "PBE0": 2.86, "ωB97M-V": 2.87, "Hartree–Fock": 2.91, "MP2": 2.87, "CCSD(T)": 2.87, "ZBL": 2.7, "Kr–C": 3.02, "Molière": 3.58}, "formulas'_errors_in_%_of_r²SCAN's_area": {"ZBL": -5.7, "Kr–C": 5.5, "Molière": 25.0}, "nuclear_stopping": {"Mg on Cl": {"energy_in_the_laboratory_eV": 169, "eV_Å²": {"r²SCAN": 233.0, "ZBL": 220.0}}, "Cl on Mg": {"energy_in_the_laboratory_eV": 246, "eV_Å²": {"r²SCAN": 340.0, "ZBL": 320.0}}}}, {"energy_eV": 300, "area_Å²": {"r²SCAN": 1.49, "LDA": 1.47, "PBE0": 1.49, "ωB97M-V": 1.49, "Hartree–Fock": 1.5, "MP2": 1.49, "CCSD(T)": 1.49, "ZBL": 1.41, "Kr–C": 1.58, "Molière": 1.85}, "formulas'_errors_in_%_of_r²SCAN's_area": {"ZBL": -4.9, "Kr–C": 6.1, "Molière": 24.3}, "nuclear_stopping": {"Mg on Cl": {"energy_in_the_laboratory_eV": 506, "eV_Å²": {"r²SCAN": 363.0, "ZBL": 345.0}}, "Cl on Mg": {"energy_in_the_laboratory_eV": 738, "eV_Å²": {"r²SCAN": 529.0, "ZBL": 503.0}}}}, {"energy_eV": 1000, "area_Å²": {"r²SCAN": 0.686, "LDA": 0.682, "PBE0": 0.686, "ωB97M-V": 0.686, "Hartree–Fock": 0.689, "MP2": 0.686, "CCSD(T)": 0.686, "ZBL": 0.62, "Kr–C": 0.687, "Molière": 0.748}, "formulas'_errors_in_%_of_r²SCAN's_area": {"ZBL": -9.6, "Kr–C": 0.2, "Molière": 9.1}, "nuclear_stopping": {"Mg on Cl": {"energy_in_the_laboratory_eV": 1686, "eV_Å²": {"r²SCAN": 558.0, "ZBL": 505.0}}, "Cl on Mg": {"energy_in_the_laboratory_eV": 2459, "eV_Å²": {"r²SCAN": 814.0, "ZBL": 736.0}}}}, {"energy_eV": 3000, "area_Å²": {"r²SCAN": 0.275, "LDA": 0.274, "PBE0": 0.275, "ωB97M-V": 0.275, "Hartree–Fock": 0.276, "MP2": 0.275, "CCSD(T)": 0.275, "ZBL": 0.258, "Kr–C": 0.279, "Molière": 0.281}, "formulas'_errors_in_%_of_r²SCAN's_area": {"ZBL": -6.3, "Kr–C": 1.5, "Molière": 2.0}, "nuclear_stopping": {"Mg on Cl": {"energy_in_the_laboratory_eV": 5057, "eV_Å²": {"r²SCAN": 671.0, "ZBL": 629.0}}, "Cl on Mg": {"energy_in_the_laboratory_eV": 7376, "eV_Å²": {"r²SCAN": 979.0, "ZBL": 918.0}}}}]}, "electronic_states": {"about": "In r²SCAN. The screening is the energy as a share of the bare nuclei's repulsion. The spin is the excess of electrons with one spin over those with the other, or 2S. Where S² is well over S(S + 1), the determinant mixes several spin states, and its spin needn't be the true ground state's. Other methods' spins are given where their lowest configuration's differs. A dipole is positive if the second atom's end is. The next configuration's energy is over the lowest's, and is given only where one that was run lies within 1 eV. It has to differ in its numbers of σ, π, δ or φ electrons, or of doubly filled orbitals.", "values": [{"distance_Å": 0.125, "screening": 0.441, "electrons": "14 σ, 12 π, 3 δ", "spin": 1, "S²": 0.75, "highest_filled_level_eV": -4.13, "dipole_D": 3.02, "next_configuration_eV": 0.88, "starts_tried": 8}, {"distance_Å": 0.15, "screening": 0.389, "electrons": "14 σ, 12 π, 3 δ", "spin": 1, "S²": 0.75, "highest_filled_level_eV": -4.5, "dipole_D": 3.08, "starts_tried": 7}, {"distance_Å": 0.2, "screening": 0.302, "electrons": "14 σ, 12 π, 3 δ", "spin": 1, "S²": 0.75, "highest_filled_level_eV": -5.03, "dipole_D": 3.3, "starts_tried": 8}, {"distance_Å": 0.25, "screening": 0.237, "electrons": "14 σ, 12 π, 3 δ", "spin": 1, "S²": 0.75, "highest_filled_level_eV": -5.3, "dipole_D": 3.58, "starts_tried": 9}, {"distance_Å": 0.3, "screening": 0.191, "electrons": "14 σ, 12 π, 3 δ", "spin": 3, "S²": 3.75, "highest_filled_level_eV": -4.21, "dipole_D": -0.6, "next_configuration_eV": 0.52, "starts_tried": 18}, {"distance_Å": 0.35, "screening": 0.159, "electrons": "15 σ, 12 π, 2 δ", "spin": 3, "S²": 3.76, "highest_filled_level_eV": -5.34, "dipole_D": 1.33, "next_configuration_eV": 0.09, "starts_tried": 18}, {"distance_Å": 0.4, "screening": 0.136, "electrons": "15 σ, 12 π, 2 δ", "spin": 3, "S²": 3.76, "highest_filled_level_eV": -6.22, "dipole_D": -1.09, "starts_tried": 17}, {"distance_Å": 0.45, "screening": 0.116, "electrons": "16 σ, 12 π, 1 δ", "spin": 1, "S²": 0.76, "highest_filled_level_eV": -4.41, "dipole_D": -0.8, "starts_tried": 14}, {"distance_Å": 0.5, "screening": 0.095, "electrons": "17 σ, 12 π", "spin": 1, "S²": 0.75, "highest_filled_level_eV": -4.36, "dipole_D": 0.05, "next_configuration_eV": 0.57, "starts_tried": 13}, {"distance_Å": 0.6, "screening": 0.0643, "electrons": "17 σ, 12 π", "spin": 1, "S²": 0.76, "highest_filled_level_eV": -4.22, "dipole_D": -0.07, "starts_tried": 8}, {"distance_Å": 0.7, "screening": 0.0451, "electrons": "17 σ, 12 π", "spin": 1, "S²": 0.76, "highest_filled_level_eV": -3.77, "dipole_D": 0.31, "starts_tried": 8}, {"distance_Å": 0.8, "screening": 0.0329, "electrons": "17 σ, 12 π", "spin": 1, "S²": 0.76, "highest_filled_level_eV": -3.39, "dipole_D": 0.84, "starts_tried": 8}, {"distance_Å": 0.9, "screening": 0.0248, "electrons": "17 σ, 12 π", "spin": 1, "S²": 0.76, "highest_filled_level_eV": -3.19, "dipole_D": 1.18, "starts_tried": 6}, {"distance_Å": 1.0, "screening": 0.0191, "electrons": "17 σ, 12 π", "spin": 1, "S²": 0.76, "highest_filled_level_eV": -3.2, "dipole_D": 1.14, "starts_tried": 6}, {"distance_Å": 1.1, "screening": 0.0147, "electrons": "17 σ, 12 π", "spin": 1, "S²": 0.75, "highest_filled_level_eV": -3.39, "dipole_D": 0.75, "starts_tried": 6}, {"distance_Å": 1.2, "screening": 0.0109, "electrons": "17 σ, 12 π", "spin": 1, "S²": 0.75, "highest_filled_level_eV": -3.66, "dipole_D": 0.23, "starts_tried": 6}, {"distance_Å": 1.3, "screening": 0.00758, "electrons": "17 σ, 12 π", "spin": 1, "S²": 0.75, "highest_filled_level_eV": -3.9, "dipole_D": -0.15, "starts_tried": 6}, {"distance_Å": 1.4, "screening": 0.00482, "electrons": "17 σ, 12 π", "spin": 1, "S²": 0.75, "highest_filled_level_eV": -4.07, "dipole_D": -0.4, "starts_tried": 6}, {"distance_Å": 1.5, "screening": 0.00264, "electrons": "17 σ, 12 π", "spin": 1, "S²": 0.75, "highest_filled_level_eV": -4.2, "dipole_D": -0.63, "starts_tried": 6}, {"distance_Å": 1.6, "screening": 0.000972, "electrons": "17 σ, 12 π", "spin": 1, "S²": 0.75, "highest_filled_level_eV": -4.32, "dipole_D": -0.9, "starts_tried": 6}, {"distance_Å": 1.8, "screening": -0.00116, "electrons": "17 σ, 12 π", "spin": 1, "S²": 0.75, "highest_filled_level_eV": -4.57, "dipole_D": -1.57, "starts_tried": 6}, {"distance_Å": 2.0, "screening": -0.00224, "electrons": "17 σ, 12 π", "spin": 1, "S²": 0.75, "highest_filled_level_eV": -4.84, "dipole_D": -2.41, "starts_tried": 6}]}, "convergence_with_the_basis": [{"distance_Å": 0.25, "r²SCAN_eV": {"double_zeta": 2811.7, "triple_zeta": 2790.0, "quadruple_zeta": 2788.7}, "triple_over_quadruple_in_%": 0.0}, {"distance_Å": 0.6, "r²SCAN_eV": {"double_zeta": 316.8, "triple_zeta": 314.7, "quadruple_zeta": 314.6}, "triple_over_quadruple_in_%": 0.0}, {"distance_Å": 1.2, "r²SCAN_eV": {"double_zeta": 26.9, "triple_zeta": 26.67, "quadruple_zeta": 26.65}, "triple_over_quadruple_in_%": 0.1}, {"distance_Å": 1.6, "r²SCAN_eV": {"double_zeta": 1.789, "triple_zeta": 1.784, "quadruple_zeta": 1.782}, "triple_over_quadruple_in_%": 0.1}], "against_VASP": {"about": "How close VASP's PAW files can come. These are other runs than those above: r²SCAN without spin and with Fermi smearing of 0.3 eV, for the pair and its atoms, so that both codes treat spin and occupations alike. The values are free energies. VASP had its PBE-made files, a cubic box of 11 Å and the stated cutoff. Its error is against PySCF with all electrons, and includes those of its frozen cores, its overlapping spheres, its cutoff and its box, and that of PySCF's basis. The box's reached 3.5% in tests with Cs, at 3 eV. VASP's error is given as a percentage only where the all-electron repulsion is over 3 eV. A null is a run that didn't converge or finish, as VASP's may not where its spheres overlap far.", "values": [{"distance_Å": 0.7, "all_electrons_eV": 189.4, "VASP_eV": {"Mg and Cl at 400 eV": 136.3, "Mg_pv and Cl at 500 eV": 174.5, "Mg_sv_GW and Cl_h at 900 eV": 154.5}, "error_in_%": {"Mg and Cl at 400 eV": -28.0, "Mg_pv and Cl at 500 eV": -7.8, "Mg_sv_GW and Cl_h at 900 eV": -18.4}}, {"distance_Å": 0.8, "all_electrons_eV": 120.9, "VASP_eV": {"Mg and Cl at 400 eV": 102.4, "Mg_pv and Cl at 500 eV": 113.5, "Mg_sv_GW and Cl_h at 900 eV": 105.5}, "error_in_%": {"Mg and Cl at 400 eV": -15.3, "Mg_pv and Cl at 500 eV": -6.2, "Mg_sv_GW and Cl_h at 900 eV": -12.8}}, {"distance_Å": 0.9, "all_electrons_eV": 81.18, "VASP_eV": {"Mg and Cl at 400 eV": 78.46, "Mg_pv and Cl at 500 eV": 77.05, "Mg_sv_GW and Cl_h at 900 eV": 75.74}, "error_in_%": {"Mg and Cl at 400 eV": -3.3, "Mg_pv and Cl at 500 eV": -5.1, "Mg_sv_GW and Cl_h at 900 eV": -6.7}}, {"distance_Å": 1.0, "all_electrons_eV": 56.38, "VASP_eV": {"Mg and Cl at 400 eV": 59.73, "Mg_pv and Cl at 500 eV": 54.26, "Mg_sv_GW and Cl_h at 900 eV": 55.22}, "error_in_%": {"Mg and Cl at 400 eV": 5.9, "Mg_pv and Cl at 500 eV": -3.8, "Mg_sv_GW and Cl_h at 900 eV": -2.1}}, {"distance_Å": 1.1, "all_electrons_eV": 39.42, "VASP_eV": {"Mg and Cl at 400 eV": 43.23, "Mg_pv and Cl at 500 eV": 38.62, "Mg_sv_GW and Cl_h at 900 eV": 39.48}, "error_in_%": {"Mg and Cl at 400 eV": 9.7, "Mg_pv and Cl at 500 eV": -2.0, "Mg_sv_GW and Cl_h at 900 eV": 0.2}}, {"distance_Å": 1.2, "all_electrons_eV": 26.84, "VASP_eV": {"Mg and Cl at 400 eV": 29.36, "Mg_pv and Cl at 500 eV": 26.8, "Mg_sv_GW and Cl_h at 900 eV": 27.0}, "error_in_%": {"Mg and Cl at 400 eV": 9.4, "Mg_pv and Cl at 500 eV": -0.1, "Mg_sv_GW and Cl_h at 900 eV": 0.6}}, {"distance_Å": 1.3, "all_electrons_eV": 17.32, "VASP_eV": {"Mg and Cl at 400 eV": 18.7, "Mg_pv and Cl at 500 eV": 17.57, "Mg_sv_GW and Cl_h at 900 eV": 17.4}, "error_in_%": {"Mg and Cl at 400 eV": 8.0, "Mg_pv and Cl at 500 eV": 1.5, "Mg_sv_GW and Cl_h at 900 eV": 0.5}}, {"distance_Å": 1.4, "all_electrons_eV": 10.33, "VASP_eV": {"Mg and Cl at 400 eV": 11.03, "Mg_pv and Cl at 500 eV": 10.59, "Mg_sv_GW and Cl_h at 900 eV": 10.37}, "error_in_%": {"Mg and Cl at 400 eV": 6.7, "Mg_pv and Cl at 500 eV": 2.4, "Mg_sv_GW and Cl_h at 900 eV": 0.4}}, {"distance_Å": 1.5, "all_electrons_eV": 5.403, "VASP_eV": {"Mg and Cl at 400 eV": 5.727, "Mg_pv and Cl at 500 eV": 5.566, "Mg_sv_GW and Cl_h at 900 eV": 5.424}, "error_in_%": {"Mg and Cl at 400 eV": 6.0, "Mg_pv and Cl at 500 eV": 3.0, "Mg_sv_GW and Cl_h at 900 eV": 0.4}}, {"distance_Å": 1.6, "all_electrons_eV": 2.036, "VASP_eV": {"Mg and Cl at 400 eV": 2.173, "Mg_pv and Cl at 500 eV": 2.123, "Mg_sv_GW and Cl_h at 900 eV": 2.049}}, {"distance_Å": 1.8, "all_electrons_eV": -1.633, "VASP_eV": {"Mg and Cl at 400 eV": -1.623, "Mg_pv and Cl at 500 eV": -1.609, "Mg_sv_GW and Cl_h at 900 eV": -1.631}}]}, "run_times": ["a free atom's levels in PySCF, in r²SCAN and then Hartree–Fock, to choose its frozen core, 2 runs (1 atoms): 2 s each on 16 vCPUs (AMD EPYC).", "all-electron runs of a free atom in PySCF: a search of its configurations in r²SCAN, and then LDA, PBE0, ωB97M-V, Hartree–Fock, MP2 and CCSD(T), 2 runs (1 atoms): 9 to 51 s each on 16 vCPUs (AMD EPYC).", "all-electron runs of the pair at each distance in PySCF: a search of its configurations in r²SCAN, and then LDA, PBE0, ωB97M-V, Hartree–Fock, MP2 and CCSD(T) (2 atoms): 1,243 s on 16 vCPUs (AMD EPYC).", "a search of the pair's configurations, in all-electron Hartree–Fock in PySCF (2 atoms): 40 s on 16 vCPUs (Intel Xeon).", "all-electron r²SCAN single points without spin in PySCF, of the pair and its atoms (2 atoms): 28 s on 16 vCPUs (AMD EPYC)."]}